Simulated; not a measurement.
{"formula": "HgCdSe2", "space_group": "Pmn2_1", "property": "surface energy and band edges", "of": {"face": "(1 0 0)", "termination": "HgCdSe2, with HgCdSe2 at 2.17 Å beneath it as cut"}, "method": {"name": "r²SCAN+rVV10 on a slab, with HSE06 for the band edges that are marked so", "program": "dft", "known_error": "In our tests on ten faces, ionisation energies were on average 0.4 eV off in HSE06 and 0.8 in r²SCAN, and up to 1.1 and 1.7 too low (MgO), and seven faces' affinities 0.3 and 0.4 eV off on average, and up to 0.9 and 1.2; the surface energy is untested."}, "notes": ["The cut breaks 3.8 Cd–Se (2.64 Å) and 3.8 Hg–Se (2.66 Å) bonds per nm², for the two new faces together.", "The slab is bare and stoichiometric. A learned potential (PET-OMat) chose its cut and starting positions, from which r²SCAN+rVV10 relaxed it, with its middle held. A reconstruction may have been missed.", "The remaining notes are on the crystal's structure and ground state.", "The ground state's two gaps alone don't show whether spin–orbit coupling has inverted the bands."], "caution": "Some of these results are doubtful; see the notes after them.", "values": {"surface_energy_J_per_m2": 0.35, "ionisation_energy_eV": 5.61, "electron_affinity_eV": 5.46, "ionisation_energy_hse06_eV": 5.88, "electron_affinity_hse06_eV": 5.24, "gap_at_face_eV": 0.15, "tensile_surface_stress_averaged_over_directions_N_per_m": 0.3, "outer_atoms_move_out_from_slab_middle_A": {"Hg": -0.49, "Cd": -0.57, "Se": 0.18}}, "structure": {"cell": {"a": 4.334, "b": 7.478, "c": 7.086}, "sites": [["Hg", "2a", 0, 0.085, 0], ["Cd", "2a", 0, 0.4171, 0.4987], ["Se", "2a", 0, 0.0841, 0.6236], ["Se", "2a", 0, 0.4206, 0.1254]], "relaxed_in": "r²SCAN+rVV10", "starting_structure": "a calculated one from the Alexandria database", "slab": {"atoms": 40, "thickness_A": 21.7, "surface_cell": {"a": 7.09, "b": 7.48, "gamma": 90.0}}}, "ground_state": {"method": "r²SCAN+rVV10", "program": "dft", "energy_above_hull_meV_per_atom": 18, "magnetic_order": "none"}, "notes_on_the_results": {"notes": ["The values leave out spin–orbit coupling, which takes the crystal's gap from 0.15 to 0.07 eV, and can move both band edges. If it inverts the bands, the real face may have states that cross the gap.", "The remaining notes are on the crystal's structure and ground state.", "In r²SCAN+rVV10, a gap as narrow as this crystal's is often half the real one, or less."]}, "run_times": {"this_property": ["The learned potential PET-OMat, first guess at the structure, which DFT may not use (8 atoms): 7 s on 4 vCPUs (Intel Xeon).", "The learned potential PET-OMat, screening and relaxations of candidate slabs, 3 runs (at most 128 atoms): from 34 s (1 face) to 6.1 min (13 faces) on 16 vCPUs (AMD EPYC), summing to 7.4 min.", "r²SCAN+rVV10 relaxation in a fixed cell, 7 runs (cell with vacuum): from 26 s (24 atoms, 12 k-points, 4 steps) to 83 s (48 atoms, 12 k-points, 6 steps) on 16 vCPUs (AMD EPYC), summing to 6.2 min.", "r²SCAN+rVV10 single point, 10 runs (cell with vacuum): from 9 s (16 atoms, 28 k-points) to 1.8 min (48 atoms, 16 k-points) on 16 vCPUs (AMD EPYC), summing to 6.6 min.", "r²SCAN+rVV10 single point, 6 runs: from 18 s (8 atoms, 140 k-points) to 37 s (16 atoms, 80 k-points) on 4 vCPUs (AMD EPYC), summing to 2.3 min.", "r²SCAN+rVV10 single point with band energies, 3 runs (cell with vacuum): from 37 s (24 atoms, 28 k-points, bands at 26 k-points) to 86 s (48 atoms, 16 k-points, bands at 16 k-points) on 16 vCPUs (AMD EPYC), summing to 3.4 min.", "r²SCAN+rVV10 single point with band energies, 2 runs (8 atoms, bands at 1 k-point): 14 s (72 k-points) and 18 s (108 k-points) on 4 vCPUs (AMD EPYC).", "HSE06 single point, 4 runs: from 25 s (8 atoms, 72 k-points) to 1.8 min (32 atoms, 6 k-points, cell with vacuum) on 16 vCPUs (AMD EPYC), summing to 4.9 min.", "HSE06 single point with band energies (8 atoms, 72 k-points, bands at 4 k-points): 52 s on 16 vCPUs (AMD EPYC).", "Together these used 8.1 vCPU-hours.", "These runs were for 4 cuts of its faces together."]}}